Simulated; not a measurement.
{"property": "local vibrational modes of a defect", "host": "polar orthorhombic HfO₂", "formula": "HfO2", "defect": "La on a site of Hf paired with Si on a site of Hf", "symbol": "La_Hf–Si_Hf", "charge": "-1", "space_group_of_the_host": "Pca2_1", "series": ["Local modes of Si on a site of Hf paired with another defect, in polar orthorhombic HfO₂", "Local modes of La_Hf–Si_Hf in polar orthorhombic HfO₂, by charge", "Local modes of La_Hf–Si_Hf(-1) across hosts"], "method": "Every value is calculated by DFT, and not measured, in the plane-wave PAW program VASP 6.6.1, and is in the meta-GGA r²SCAN unless it's under another method's name. The cell has 96 sites, on the lattice of r²SCAN in our DFT code, with one mean-value k-point, a cutoff of 500 eV and the PAW files Hf_sv_GW, La_GW, O_GW_new and Si. Its charge has a uniform background, and its forces no correction for that. Each run began with a rough one in PBEsol, from neutral atoms, whose mismatch in charge can set off a BRMIX warning there. The form and spin that it starts from were the lowest at this charge in HSE06, in a search of many sites, shapes and spins in our DFT code, on an earlier build, in which this charge is stable for some Fermi levels. That leaves out states whose carrier spreads into the host's bands. Such a search misses a lower form in about 4% of cases. r²SCAN relaxed that start, and moved the light atom (Si#1) by ±0.02 Å along three axes. The other force constants began as the perfect supercell's in r²SCAN, with guessed springs for new bonds. Those that a local mode needs were then calculated, by further moves along it, until at least 95% of it lay along calculated moves. That analysis is by our own code. To compare methods, the screened hybrid HSE06 and the GGAs PBEsol and RPBE were each set to relax the defect in that cell, and to move it there along the highest of those modes, up to three (only the highest of a degenerate set), allowing for a small change in their shape. All keep that one lattice. Each method's own would change its values. There is no dispersion term, spin–orbit coupling, temperature or zero-point expansion of the lattice.", "lab_check": "For modes of heavier atoms, r²SCAN passed a check against 45 measured lines in semiconductors, with none in an oxide. It found no mode for one. Its harmonic values of the rest were 2.0% off on average and 9% at worst, and its changes between defects in one host were 8% off, with the right sign in 269 of the 270 that were over 3%. HSE06 was about 2% off, and PBEsol and RPBE 3 to 4% too low. Over both H and heavier atoms, 45 isotope shifts were 4.6% off. Most of the measured lines were read in abstracts, reviews and tables, and no mode in a gap of the host's bands was among them.", "known_error": "In 95 defects in oxides, nitrides and other crystals with wide gaps, a cell of about twice this size changed local modes by 0.5% on average and 2.6% at most, but for one that relaxed otherwise. A 2×2×2 k-mesh changed those of about 120 defects by 0.2% on average and 3% at most. Harder PAW files at 950 eV changed 115 defects' modes by 0.5% on average and 7% at most. Moving every atom changed three defects' by at most 0.2%. A mode near a band's edge can count as local in one cell and not in another, and one can be missed if it's weakly localised, above all in a gap, or if it lies mostly on a displaced neighbour. Under 1,000 cm⁻¹ HSE06's values, which come from its forces, are now and then rough. ", "definitions": "A local mode here lies outside the perfect crystal's phonon bands (over 1% above their top, or in a gap and 2.5% clear of them), and has at least 30% of its kinetic energy on the light atoms and their neighbours. The defect's other atoms may have modes of their own, which are given apart, and only where they were calculated and lie over 2% above the bands. The point group is that of the atoms within about 3 Å of the defect, to 0.05 Å. Modes that it makes degenerate are given as one, at their mean, since the cell's shape and its k-points can split them, and can lower the point group too. Wavenumbers are harmonic unless they're called anharmonic, and are for each element's commonest isotope. Whether a mode shows in infrared absorption or Raman scattering isn't calculated. A light atom's force constants and own wavenumbers are with every other atom held, along its three principal axes, and aren't lines of a spectrum. Its quartiles are those of the wavenumbers among which its kinetic energy along that axis is shared once all atoms move. Inside the host's bands these are rough, since they rest mostly on the perfect crystal's force constants, and are no sharp lines. A small v is a vacancy.", "structure_in_r²SCAN": {"shape": "One La lies on a 7-fold site of Hf, with 8 O at 2.31 to 2.70 Å. One Si lies on a 7-fold site of Hf, with 4 O at 1.66 to 1.69 Å. Those two atoms are 3.52 Å apart. Of the host's other atoms, these have drawn together: Hf–O from 3.25 to 2.38 Å.", "point_group": "C1", "atoms_Å": {"Si#1": "0.000 0.000 0.000", "O#2": "-0.944 -0.741 1.141", "O#3": "0.759 -1.308 -0.724", "O#4": "-0.837 0.958 -1.113", "O#5": "1.003 0.960 0.965", "O#6": "-1.772 -1.492 -1.296", "La#7": "0.025 -2.451 2.529"}, "largest_force_left_eV/Å": 0.005}, "electrons_in_r²SCAN": {"net_spin_μB": 0, "least_gap_within_one_spin_at_the_k_point_eV": 4.86, "energies_of_other_net_spins_above_it_unrelaxed_eV": {"2 μB": 4.94}}, "top_of_the_host's_phonon_bands_in_r²SCAN": "786 cm⁻¹, from the force constants of a perfect cell of 144 sites. Those lack the long-range field of the longest longitudinal optical waves, which may lie higher, or in a gap. Without that field a gap among the optical bands can also close, and a mode in it then isn't listed.", "local_modes": [{"r²SCAN_wavenumber_cm⁻¹": 866, "degeneracy": 1, "lies": "10% above the host's phonon bands", "motion": "It mainly stretches O#2–Si#1.", "shares_of_its_kinetic_energy": {"O#2": 0.57, "Si#1": 0.26, "O#3": 0.02, "O#6": 0.02}, "moves_for_a_longest_of_1": {"Si#1": "0.16 0.29 -0.39", "O#2": "-0.60 -0.40 0.70", "O#3": "0.10 -0.15 -0.08", "O#4": "0.06 -0.08 0.12", "O#5": "0.06 0.07 0.09", "O#6": "-0.05 -0.14 0.11"}, "changes_of_bonds_with_those_moves": {"Si#1–O#2": 1.49, "Si#1–O#3": 0.18, "Si#1–O#4": -0.49}, "isotopes_in_r²SCAN": [{"change": "³⁰Si in place of ²⁸Si at Si#1", "wavenumber_cm⁻¹": 858, "shift_cm⁻¹": -7.3}, {"change": "¹⁸O in place of ¹⁶O at O#2", "wavenumber_cm⁻¹": 841, "shift_cm⁻¹": -24.3}], "by_method_cm⁻¹": {"r²SCAN": 866, "HSE06": 873, "PBEsol": 834, "RPBE": 838}, "methods'_range_as_%_of_their_mean": 4.6}, {"r²SCAN_wavenumber_cm⁻¹": 831, "degeneracy": 1, "lies": "6% above the host's phonon bands, but so near them that the longest longitudinal optical waves, which the cell lacks, may reach it", "shares_of_its_kinetic_energy": {"O#3": 0.25, "Si#1": 0.24, "O#5": 0.11}, "moves_for_a_longest_of_1": {"Si#1": "-0.10 0.58 0.45", "O#2": "0.12 0.03 -0.12", "O#3": "0.46 -0.75 -0.47", "O#4": "0.00 -0.10 0.00", "O#5": "-0.37 -0.43 -0.31", "O#6": "0.08 -0.01 -0.06"}, "changes_of_bonds_with_those_moves": {"Si#1–O#2": -0.27, "Si#1–O#3": 1.69, "Si#1–O#4": -0.14, "Si#1–O#5": -1.17}, "isotopes_in_r²SCAN": [{"change": "³⁰Si in place of ²⁸Si at Si#1", "wavenumber_cm⁻¹": 825, "shift_cm⁻¹": -6.3}, {"change": "¹⁸O in place of ¹⁶O at O#3", "wavenumber_cm⁻¹": 823, "shift_cm⁻¹": -8.0}], "by_method_cm⁻¹": {"r²SCAN": 831, "HSE06": 837, "PBEsol": 802, "RPBE": 809}, "methods'_range_as_%_of_their_mean": 4.3}, {"r²SCAN_wavenumber_cm⁻¹": 811, "degeneracy": 1, "lies": "3% above the host's phonon bands, but so near them that the longest longitudinal optical waves, which the cell lacks, may reach it", "shares_of_its_kinetic_energy": {"O#6": 0.15, "Si#1": 0.12, "O#4": 0.07, "O#2": 0.04, "O#5": 0.04, "O#3": 0.04}, "moves_for_a_longest_of_1": {"Si#1": "0.65 -0.15 0.14", "O#2": "-0.36 -0.17 0.37", "O#3": "-0.29 0.41 0.16", "O#4": "-0.45 0.23 -0.48", "O#5": "-0.36 -0.32 -0.24", "O#6": "0.02 0.80 -0.60"}, "changes_of_bonds_with_those_moves": {"Si#1–O#2": 0.74, "Si#1–O#3": -0.87, "Si#1–O#4": 1.17, "Si#1–O#5": -0.91}, "isotopes_in_r²SCAN": [{"change": "³⁰Si in place of ²⁸Si at Si#1", "wavenumber_cm⁻¹": 808, "shift_cm⁻¹": -3.0}, {"change": "¹⁸O in place of ¹⁶O at O#6", "wavenumber_cm⁻¹": 807, "shift_cm⁻¹": -3.6}], "by_method_cm⁻¹": {"r²SCAN": 811, "HSE06": 814, "PBEsol": 785, "RPBE": 797}, "methods'_range_as_%_of_their_mean": 3.7}], "light_atoms_in_r²SCAN": [{"atom": "Si#1", "neighbours_Å": {"O#2": 1.656, "O#3": 1.677, "O#4": 1.69, "O#5": 1.691}, "principal_axes": [{"axis": "0.06 -0.62 0.78", "force_constant_eV/Å²": 37.5, "own_wavenumber_cm⁻¹": 603, "quartiles_cm⁻¹": [320, 540, 780]}, {"axis": "-0.21 0.76 0.62", "force_constant_eV/Å²": 34.3, "own_wavenumber_cm⁻¹": 577, "quartiles_cm⁻¹": [330, 480, 790]}, {"axis": "0.98 0.20 0.08", "force_constant_eV/Å²": 29.7, "own_wavenumber_cm⁻¹": 537, "quartiles_cm⁻¹": [250, 440, 750]}]}], "bonds_by_method_Å": {"mean from Si#1 to O#2, O#3, O#4 and O#5": {"r²SCAN": 1.678, "HSE06": 1.674, "PBEsol": 1.693, "RPBE": 1.696}}, "host_crystal": {"primitive_cell_Å": ["0.0000 5.0301 0.0000", "0.0000 0.0000 5.0588", "5.2461 0.0000 0.0000"], "supercell_matrices": {"96 sites": [[0, 0, 2], [1, 2, 0], [-2, 0, 1]]}}, "run_times": ["r²SCAN relaxation, force constants and local modes, in VASP, in the small cell (96 atoms): 16,381 s on 16 vCPUs (Intel Xeon).", "another method's or cell's relaxation and displacements, in VASP, with no result as it passed its time limit: 43,204 s on 32 vCPUs (Intel Xeon).", "HSE06 relaxation and displacements, in VASP, in the small cell (96 atoms): 7,131 s on 60 vCPUs (Intel Xeon).", "PBEsol relaxation and displacements, in VASP, in the small cell (96 atoms): 1,530 s on 16 vCPUs (Intel Xeon).", "RPBE relaxation and displacements, in VASP, in the small cell (96 atoms): 2,962 s on 16 vCPUs (Intel Xeon).", "r²SCAN single point at another spin, in VASP, in the small cell (96 atoms): 573 s on 32 vCPUs (AMD EPYC)."]}